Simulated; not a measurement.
{"formula": "Ca3Ga3TaSi2O14", "space_group": "P321", "property": "the elastic constants, and the bulk, shear and Young's moduli", "method": {"name": "small strains, starting from the crystal as relaxed in LAK", "program": "VASP 6.6.1", "run_in": "LAK", "as_run": ["VASP strained the relaxed crystal, in LAK."], "in_general": "The cell is strained slightly along each independent direction, its atoms are relaxed, and the elastic constants are read from the stresses, in the ground state's own method and magnetic order. The moduli are Hill's means for a dense polycrystal at 0 K. They say how a perfect crystal gives at first, and nothing of when it yields or breaks. Our DFT code, VASP or ABINIT gives the forces and stresses, and our own scripts fit the constants to them. Outside our DFT code they also relax the atoms, and they correct VASP's stress for its cutoff."}, "notes": ["VASP strained the relaxed crystal, in LAK."], "structure": {"cell": {"a": 8.161, "c": 5.004}, "sites": [["Ca", "3e", 0.4229, 0, 0], ["Ga", "3f", 0.7432, 0, 0.5], ["Ta", "1a", 0, 0, 0], ["Si", "2d", "1/3", "2/3", 0.552], ["O", "2d", "1/3", "2/3", 0.233], ["O", "6g", 0.086, 0.2251, 0.2352], ["O", "6g", 0.1558, 0.6775, 0.69]], "relaxed_in": "LAK", "starting_structure": "a measured one from the Crystallography Open Database"}, "values": {"bulk_modulus_in_GPa": 112, "shear_modulus_in_GPa": 36, "Young's_modulus_in_GPa": 97}, "notes_on_the_results": {"notes": ["Elastic constants in GPa (atoms relaxed under strains of about 1%, x along a and y in the plane of a and b): C₁₁ = 157, C₁₂ = 78.0, C₁₃ = 80.3, C₃₃ = 225, C₄₄ = 24.8, C₁₄ = −1.3.", "A polycrystal, by Hill's mean: bulk modulus 112 GPa, shear modulus 35.9 GPa, Young's modulus 97.2 GPa, Poisson's ratio 0.35."]}, "run_times": {"this_calculation": ["The learned potential PET-OMat, finite-difference Hessian to precondition DFT's relaxation, 5 runs (23 atoms): 12 to 16 s each on 4 vCPUs (AMD EPYC), summing to 74 s.", "VASP, LAK relaxation in a fixed cell for the elastic constants, 5 runs (23 atoms, 72 k-points): from 8.3 min (4 steps) to 47 min (11 steps) on 16 vCPUs (AMD EPYC), summing to 2.0 h.", "Together these used 32 vCPU-hours."]}}